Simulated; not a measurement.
{"material": "monolayer SnSe₂ on TiS₂", "family": "contacts to monolayer semiconductors", "design": {"channel": "SnSe2", "contact": "TiS2", "face": null}, "system": "monolayer SnSe₂ on TiS₂", "channel": "SnSe₂", "contact": "TiS₂", "contact_structure": "1T", "contact_face": "(0001)", "method": "One unstrained sheet on a slab of the contact, relaxed in r²SCAN+rVV10 by our DFT code, with 0.1 eV of Gaussian smearing, from a structure that the learned potential PET-MAD had chosen and relaxed. The free sheet's HSE06 band edges, with spin–orbit shifts from r²SCAN in VASP, are placed by the electrostatic potential at the sheet's innermost atoms. The values are the cells' weighted mean.", "check_against_measurements": {"summary": "Against published spectra of 18 monolayers on clean conductors (such as those of Bruix et al.), hole barriers were 0.20 eV off (root mean square, and 0.64 at worst), and the change from one channel to another 0.13 eV off, while three monolayer transistors' electron barriers (Xing et al. and Liu et al.) were 0.16 to 0.63 eV under the calculated ones. The change from one contact to another is much less sure: in those spectra it was 0.23 eV off, no better than predicting no change (0.20), and in devices, mostly of thicker flakes that were calculated as one sheet, it was 0.34 eV off against 0.42, a gain that rests on one laboratory's series, with only 5 of 14 large calculated changes measured at half their size or more. One more measured contact gave no result, as its relaxation didn't settle. A later comparison, with one spectrum each of MoSSe, WSSe, PtTe₂, phosphorene, arsenene and PbI₂ (such as that of Sakano et al.), was worse: their hole barriers were 0.38 eV off (0.73 for phosphorene), and a change of channel 0.41 eV, against 0.73 for predicting none. Beyond those, only the dichalcogenides of Mo and W, PtSe₂, InSe and GaSe were compared. The other properties, the metallic compounds and most of the other contacts weren't.", "properties": {"electron barrier": {"bar": "missed, with an error of 0.23 eV in a change of contact in spectra, against 0.20 for predicting no change, though it met the bar in devices and, over all the spectra, for a change of channel", "least_change_taken_as_resolved": "0.45 eV"}, "hole barrier": {"bar": "missed, with an error of 0.23 eV in a change of contact in spectra, against 0.20 for predicting no change, though it met the bar in devices and, over all the spectra, for a change of channel", "least_change_taken_as_resolved": "0.45 eV"}}, "failed": {"a barrier's change between two contacts, against spectra": "an error in a change of 0.23 eV, against a bar of 0.40 and 0.20 for predicting no change, though it beat that against devices"}}, "limits": "This is an ideal, clean and static contact to an undoped sheet, unlike a metal that is evaporated straight onto one. The free sheet's edges are moved rigidly, which leaves out the contact's screening of the gap and the mixing of their states. Barriers read from transistors can be far lower. Only pure Fe, Co and Ni have spin, and no charge density wave is looked for, though a contact's free top layer can relax into one. The sheet can shift one thin slab's work function by up to about 0.3 eV.", "definitions": "The electron barrier is the sheet's conduction edge less the Fermi level, and the hole barrier the Fermi level less its valence edge. The spacing is between the two facing planes of atoms. The work of separation parts the two without letting either relax.", "free_sheet": {"structure": "1T", "lattice_A": [3.816, 3.816], "ionisation_energy_eV": 6.482, "electron_affinity_eV": 5.047}, "values": {"electron_barrier_eV": 0.743, "hole_barrier_eV": 0.692, "work_function_of_slab_underside_eV": 6.003, "vacuum_level_change_on_adding_sheet_eV": -0.209, "rigid_work_of_separation_J_per_m2": 0.245, "spacing_between_outer_planes_A": 3.314}, "cells": [{"contact_thickness": "2 layers", "contact_strains": [-0.0131, -0.0131], "area_A2": 88.29, "weight": 0.396, "values": {"electron_barrier_eV": 0.686, "hole_barrier_eV": 0.749, "work_function_of_slab_underside_eV": 5.95, "vacuum_level_change_on_adding_sheet_eV": -0.213, "rigid_work_of_separation_J_per_m2": 0.247, "spacing_between_outer_planes_A": 3.318}, "largest_force_eV_per_A": 0.003, "structure_from_learned_potential": {"cell_A": [[-1.908, 9.915, 0.0], [-7.632, -6.61, 0.0], [0.0, 0.0, 29.449]], "symbols": ["Sn", "Se", "Se", "Sn", "Se", "Se", "Sn", "Se", "Se", "Sn", "Se", "Se", "Sn", "Se", "Se", "Sn", "Se", "Se", "Sn", "Se", "Se", "S", "S", "S", "S", "S", "S", "S", "S", "S", "Ti", "Ti", "Ti", "Ti", "Ti", "Ti", "Ti", "Ti", "Ti", "S", "S", "S", "S", "S", "S", "S", "S", "S", "S", "S", "S", "S", "S", "S", "S", "S", "S", "Ti", "Ti", "Ti", "Ti", "Ti", "Ti", "Ti", "Ti", "Ti", "S", "S", "S", "S", "S", "S", "S", "S", "S"], "positions_A": [[-8.381, 2.697, 20.866], [-8.384, 4.896, 22.444], [-6.474, 3.804, 19.28], [-10.29, 6.001, 20.867], [-10.287, 8.203, 22.446], [-8.381, 7.101, 19.286], [-6.474, 5.995, 20.866], [-6.477, 8.199, 22.446], [-4.562, 7.092, 19.301], [-8.378, 9.304, 20.863], [-8.379, 11.51, 22.439], [-6.478, 10.4, 19.282], [-2.654, 5.996, 20.875], [-2.657, 8.202, 22.449], [-0.748, 7.112, 19.296], [-4.568, 9.302, 20.875], [-4.573, 11.509, 22.444], [-2.67, 10.409, 19.296], [-6.472, 12.608, 20.855], [-6.474, 14.803, 22.444], [-4.555, 13.711, 19.285], [-1.311, 6.627, 15.916], [-3.852, 4.434, 15.938], [-0.668, 3.324, 15.949], [-6.39, 2.218, 15.944], [-3.203, 1.124, 15.943], [-0.022, 0.011, 15.923], [-5.754, -1.077, 15.947], [-4.476, 7.742, 15.913], [-7.021, 5.532, 15.948], [-1.941, 4.786, 14.504], [-4.48, 2.591, 14.515], [-1.292, 1.488, 14.509], [-7.026, 0.381, 14.507], [-3.845, -0.708, 14.505], [-2.57, 8.097, 14.48], [-6.388, -2.917, 14.52], [-5.12, 5.902, 14.502], [-7.653, 3.692, 14.51], [-7.658, -1.454, 13.08], [-2.574, 2.955, 13.079], [-7.02, -4.75, 13.082], [-5.116, 0.758, 13.078], [-1.938, -0.338, 13.068], [-8.287, 1.857, 13.069], [-4.487, -2.547, 13.078], [-3.212, 6.256, 13.065], [-5.752, 4.058, 13.078], [-1.272, 6.61, 9.862], [-3.816, 4.407, 9.862], [-0.636, 3.305, 9.862], [-6.36, 2.203, 9.862], [-3.18, 1.102, 9.862], [0.0, 0.0, 9.862], [-5.724, -1.102, 9.862], [-4.452, 7.712, 9.862], [-6.996, 5.508, 9.862], [-1.908, 4.774, 8.433], [-4.452, 2.57, 8.433], [-1.272, 1.469, 8.433], [-6.996, 0.367, 8.433], [-3.816, -0.734, 8.433], [-2.544, 8.079, 8.433], [-6.36, -2.938, 8.433], [-5.088, 5.875, 8.433], [-7.632, 3.672, 8.433], [-7.632, -1.469, 7.0], [-2.544, 2.938, 7.0], [-6.996, -4.774, 7.0], [-5.088, 0.734, 7.0], [-1.908, -0.367, 7.0], [-8.268, 1.836, 7.0], [-4.452, -2.57, 7.0], [-3.18, 6.243, 7.0], [-5.724, 4.039, 7.0]]}, "structure_after_dft": {"cell_A": [[-1.908, 9.915, 0.0], [-7.632, -6.61, 0.0], [0.0, 0.0, 29.449]], "symbols": ["Sn", "Se", "Se", "Sn", "Se", "Se", "Sn", "Se", "Se", "Sn", "Se", "Se", "Sn", "Se", "Se", "Sn", "Se", "Se", "Sn", "Se", "Se", "S", "S", "S", "S", "S", "S", "S", "S", "S", "Ti", "Ti", "Ti", "Ti", "Ti", "Ti", "Ti", "Ti", "Ti", "S", "S", "S", "S", "S", "S", "S", "S", "S", "S", "S", "S", "S", "S", "S", "S", "S", "S", "Ti", "Ti", "Ti", "Ti", "Ti", "Ti", "Ti", "Ti", "Ti", "S", "S", "S", "S", "S", "S", "S", "S", "S"], "positions_A": [[-8.38, 2.697, 20.74], [-8.383, 4.898, 22.315], [-6.474, 3.803, 19.149], [-10.29, 6.002, 20.736], [-10.286, 8.205, 22.315], [-8.381, 7.1, 19.153], [-6.475, 5.997, 20.737], [-6.473, 8.203, 22.314], [-4.563, 7.092, 19.167], [-8.378, 9.305, 20.734], [-8.375, 11.512, 22.312], [-6.48, 10.401, 19.147], [-2.656, 5.998, 20.744], [-2.658, 8.205, 22.317], [-0.746, 7.112, 19.165], [-4.567, 9.306, 20.739], [-4.572, 11.511, 22.312], [-2.667, 10.408, 19.162], [-6.474, 12.609, 20.723], [-6.473, 14.804, 22.313], [-4.554, 13.71, 19.152], [-1.293, 6.614, 15.819], [-3.834, 4.422, 15.843], [-0.65, 3.311, 15.848], [-6.374, 2.204, 15.852], [-3.183, 1.11, 15.849], [-0.005, -0.002, 15.824], [-5.735, -1.092, 15.848], [-4.458, 7.727, 15.816], [-7.005, 5.518, 15.848], [-1.923, 4.777, 14.41], [-4.464, 2.578, 14.431], [-1.279, 1.476, 14.415], [-7.009, 0.372, 14.415], [-3.829, -0.722, 14.413], [-2.554, 8.086, 14.39], [-6.372, -2.929, 14.42], [-5.102, 5.887, 14.409], [-7.639, 3.68, 14.416], [-7.642, -1.466, 12.993], [-2.559, 2.942, 12.995], [-7.003, -4.764, 12.995], [-5.099, 0.747, 12.996], [-1.922, -0.351, 12.982], [-8.269, 1.844, 12.984], [-4.469, -2.56, 12.992], [-3.195, 6.243, 12.98], [-5.733, 4.043, 12.995], [-1.272, 6.61, 10.049], [-3.816, 4.407, 10.049], [-0.636, 3.305, 10.049], [-6.36, 2.203, 10.049], [-3.18, 1.102, 10.049], [0.0, 0.0, 10.049], [-5.724, -1.102, 10.049], [-4.452, 7.712, 10.049], [-6.996, 5.508, 10.049], [-1.908, 4.774, 8.626], [-4.452, 2.57, 8.626], [-1.272, 1.469, 8.626], [-6.996, 0.367, 8.626], [-3.816, -0.734, 8.626], [-2.544, 8.079, 8.626], [-6.36, -2.938, 8.626], [-5.088, 5.875, 8.626], [-7.632, 3.672, 8.626], [-7.632, -1.469, 7.2], [-2.544, 2.938, 7.2], [-6.996, -4.774, 7.2], [-5.088, 0.734, 7.2], [-1.908, -0.367, 7.2], [-8.268, 1.836, 7.2], [-4.452, -2.57, 7.2], [-3.18, 6.243, 7.2], [-5.724, 4.039, 7.2]]}}, {"contact_thickness": "2 layers", "contact_strains": [0.0086, 0.0086], "area_A2": 163.96, "weight": 0.604, "values": {"electron_barrier_eV": 0.78, "hole_barrier_eV": 0.655, "work_function_of_slab_underside_eV": 6.038, "vacuum_level_change_on_adding_sheet_eV": -0.207, "rigid_work_of_separation_J_per_m2": 0.243, "spacing_between_outer_planes_A": 3.311}, "largest_force_eV_per_A": 0.003, "structure_from_learned_potential": {"cell_A": [[-3.816, 13.22, 0.0], [-9.54, -9.915, 0.0], [0.0, 0.0, 29.109]], "symbols": ["Sn", "Se", "Se", "Sn", "Se", "Se", "Sn", "Se", "Se", "Sn", "Se", "Se", "Sn", "Se", "Se", "Sn", "Se", "Se", "Sn", "Se", "Se", "Sn", "Se", "Se", "Sn", "Se", "Se", "Sn", "Se", "Se", "Sn", "Se", "Se", "Sn", "Se", "Se", "Sn", "Se", "Se", "S", "S", "S", "S", "S", "S", "S", "S", "S", "S", "S", "S", "S", "S", "S", "S", "Ti", "Ti", "Ti", "Ti", "Ti", "Ti", "Ti", "Ti", "Ti", "Ti", "Ti", "Ti", "Ti", "Ti", "Ti", "Ti", "S", "S", "S", "S", "S", "S", "S", "S", "S", "S", "S", "S", "S", "S", "S", "S", "S", "S", "S", "S", "S", "S", "S", "S", "S", "S", "S", "S", "S", "S", "S", "S", "Ti", "Ti", "Ti", "Ti", "Ti", "Ti", "Ti", "Ti", "Ti", "Ti", "Ti", "Ti", "Ti", "Ti", "Ti", "Ti", "S", "S", "S", "S", "S", "S", "S", "S", "S", "S", "S", "S", "S", "S", "S", "S"], "positions_A": [[-12.846, -6.852, 20.54], [-12.852, -4.642, 22.095], [-10.955, -5.742, 18.942], [-14.753, -3.549, 20.501], [-14.753, -1.347, 22.085], [-12.843, -2.445, 18.93], [-16.652, -0.247, 20.508], [-16.654, 1.95, 22.106], [-14.736, 0.87, 18.943], [-10.936, -3.548, 20.509], [-10.935, -1.347, 22.088], [-9.027, -2.446, 18.929], [-12.838, -0.243, 20.509], [-12.83, 1.963, 22.091], [-10.934, 0.856, 18.928], [-14.745, 3.063, 20.535], [-14.744, 5.27, 22.104], [-12.853, 4.179, 18.935], [-9.025, -0.249, 20.511], [-9.029, 1.96, 22.084], [-7.115, 0.839, 18.947], [-10.931, 3.063, 20.495], [-10.929, 5.268, 22.071], [-9.032, 4.156, 18.914], [-12.842, 6.371, 20.503], [-12.841, 8.566, 22.082], [-10.936, 7.478, 18.913], [-5.209, -0.25, 20.542], [-5.22, 1.96, 22.109], [-3.304, 0.86, 18.971], [-7.122, 3.056, 20.511], [-7.128, 5.267, 22.076], [-5.219, 4.148, 18.943], [-9.025, 6.365, 20.484], [-9.027, 8.559, 22.074], [-7.108, 7.466, 18.916], [-10.932, 9.666, 20.498], [-10.939, 11.859, 22.095], [-9.007, 10.775, 18.941], [-2.864, 9.921, 15.641], [-5.236, 7.44, 15.646], [-1.893, 6.605, 15.639], [-7.61, 4.963, 15.647], [-4.265, 4.124, 15.6], [-0.947, 3.29, 15.606], [-10.008, 2.485, 15.648], [-6.648, 1.669, 15.602], [-3.33, 0.834, 15.557], [-0.012, -0.003, 15.606], [-9.047, -0.809, 15.639], [-5.713, -1.622, 15.602], [-2.395, -2.46, 15.606], [-8.1, -4.122, 15.648], [-4.766, -4.94, 15.65], [-7.152, -7.439, 15.651], [-3.325, 7.987, 14.242], [-5.702, 5.515, 14.236], [-2.358, 4.686, 14.213], [-8.098, 3.044, 14.238], [-4.754, 2.214, 14.174], [-1.416, 1.372, 14.177], [-10.488, 0.555, 14.242], [-7.154, -0.256, 14.213], [-3.815, -1.097, 14.178], [-4.291, 11.281, 14.218], [-9.528, -2.746, 14.242], [-6.199, -3.568, 14.239], [-6.675, 8.813, 14.24], [-8.569, -6.059, 14.242], [-9.053, 6.339, 14.257], [-11.442, 3.849, 14.242], [-10.961, -1.371, 12.847], [-3.805, 6.074, 12.834], [-9.992, -4.671, 12.836], [-6.203, 3.605, 12.821], [-2.842, 2.772, 12.794], [-9.031, -7.98, 12.825], [-8.589, 1.117, 12.835], [-5.252, 0.282, 12.794], [-1.891, -0.559, 12.796], [-11.908, 1.93, 12.838], [-7.63, -2.202, 12.835], [-4.293, -3.042, 12.824], [-4.762, 9.356, 12.837], [-6.664, -5.507, 12.851], [-7.153, 6.891, 12.849], [-9.53, 4.42, 12.85], [-2.862, 9.915, 9.797], [-5.247, 7.436, 9.797], [-1.908, 6.61, 9.797], [-7.632, 4.957, 9.797], [-4.293, 4.131, 9.797], [-0.954, 3.305, 9.797], [-10.018, 2.479, 9.797], [-6.678, 1.652, 9.797], [-3.339, 0.826, 9.797], [0.0, 0.0, 9.797], [-9.063, -0.826, 9.797], [-5.724, -1.652, 9.797], [-2.385, -2.479, 9.797], [-8.109, -4.131, 9.797], [-4.77, -4.957, 9.797], [-7.155, -7.436, 9.797], [-3.339, 7.987, 8.4], [-5.724, 5.508, 8.4], [-2.385, 4.682, 8.4], [-8.109, 3.03, 8.4], [-4.77, 2.203, 8.4], [-1.431, 1.377, 8.4], [-10.494, 0.551, 8.4], [-7.155, -0.275, 8.4], [-3.816, -1.102, 8.4], [-4.293, 11.292, 8.4], [-9.54, -2.754, 8.4], [-6.201, -3.58, 8.4], [-6.678, 8.813, 8.4], [-8.586, -6.059, 8.4], [-9.063, 6.334, 8.4], [-11.449, 3.856, 8.4], [-10.972, -1.377, 7.0], [-3.816, 6.059, 7.0], [-10.018, -4.682, 7.0], [-6.201, 3.58, 7.0], [-2.862, 2.754, 7.0], [-9.063, -7.987, 7.0], [-8.586, 1.102, 7.0], [-5.247, 0.275, 7.0], [-1.908, -0.551, 7.0], [-11.926, 1.928, 7.0], [-7.632, -2.203, 7.0], [-4.293, -3.03, 7.0], [-4.77, 9.364, 7.0], [-6.678, -5.508, 7.0], [-7.155, 6.885, 7.0], [-9.54, 4.407, 7.0]]}, "structure_after_dft": {"cell_A": [[-3.816, 13.22, 0.0], [-9.54, -9.915, 0.0], [0.0, 0.0, 29.109]], "symbols": ["Sn", "Se", "Se", "Sn", "Se", "Se", "Sn", "Se", "Se", "Sn", "Se", "Se", "Sn", "Se", "Se", "Sn", "Se", "Se", "Sn", "Se", "Se", "Sn", "Se", "Se", "Sn", "Se", "Se", "Sn", "Se", "Se", "Sn", "Se", "Se", "Sn", "Se", "Se", "Sn", "Se", "Se", "S", "S", "S", "S", "S", "S", "S", "S", "S", "S", "S", "S", "S", "S", "S", "S", "Ti", "Ti", "Ti", "Ti", "Ti", "Ti", "Ti", "Ti", "Ti", "Ti", "Ti", "Ti", "Ti", "Ti", "Ti", "Ti", "S", "S", "S", "S", "S", "S", "S", "S", "S", "S", "S", "S", "S", "S", "S", "S", "S", "S", "S", "S", "S", "S", "S", "S", "S", "S", "S", "S", "S", "S", "S", "S", "Ti", "Ti", "Ti", "Ti", "Ti", "Ti", "Ti", "Ti", "Ti", "Ti", "Ti", "Ti", "Ti", "Ti", "Ti", "Ti", "S", "S", "S", "S", "S", "S", "S", "S", "S", "S", "S", "S", "S", "S", "S", "S"], "positions_A": [[-12.848, -6.85, 20.502], [-12.852, -4.64, 22.058], [-10.951, -5.743, 18.906], [-14.756, -3.548, 20.468], [-14.75, -1.346, 22.05], [-12.845, -2.446, 18.89], [-16.653, -0.247, 20.476], [-16.653, 1.951, 22.069], [-14.736, 0.869, 18.905], [-10.938, -3.546, 20.472], [-10.935, -1.346, 22.052], [-9.025, -2.449, 18.89], [-12.839, -0.242, 20.472], [-12.829, 1.963, 22.057], [-10.933, 0.858, 18.89], [-14.745, 3.065, 20.499], [-14.744, 5.273, 22.068], [-12.849, 4.18, 18.902], [-9.027, -0.248, 20.473], [-9.028, 1.959, 22.051], [-7.116, 0.84, 18.908], [-10.932, 3.065, 20.467], [-10.927, 5.27, 22.043], [-9.033, 4.156, 18.88], [-12.842, 6.373, 20.475], [-12.841, 8.57, 22.05], [-10.935, 7.476, 18.879], [-5.209, -0.249, 20.502], [-5.22, 1.96, 22.07], [-3.302, 0.86, 18.93], [-7.124, 3.058, 20.478], [-7.128, 5.269, 22.044], [-5.222, 4.149, 18.905], [-9.027, 6.366, 20.452], [-9.026, 8.56, 22.043], [-7.11, 7.464, 18.88], [-10.932, 9.667, 20.467], [-10.938, 11.861, 22.058], [-9.007, 10.771, 18.903], [-2.868, 9.918, 15.601], [-5.242, 7.439, 15.606], [-1.898, 6.601, 15.599], [-7.614, 4.959, 15.611], [-4.272, 4.123, 15.564], [-0.952, 3.286, 15.568], [-10.01, 2.482, 15.606], [-6.654, 1.664, 15.564], [-3.336, 0.828, 15.529], [-0.013, -0.007, 15.569], [-9.051, -0.813, 15.598], [-5.72, -1.63, 15.566], [-2.398, -2.464, 15.569], [-8.106, -4.129, 15.607], [-4.771, -4.944, 15.614], [-7.157, -7.443, 15.615], [-3.332, 7.987, 14.209], [-5.711, 5.511, 14.201], [-2.369, 4.683, 14.178], [-8.105, 3.04, 14.202], [-4.762, 2.21, 14.15], [-1.425, 1.374, 14.153], [-10.492, 0.554, 14.209], [-7.155, -0.262, 14.176], [-3.817, -1.1, 14.152], [-4.296, 11.286, 14.181], [-9.534, -2.749, 14.208], [-6.201, -3.571, 14.204], [-6.679, 8.811, 14.205], [-8.575, -6.06, 14.206], [-9.058, 6.338, 14.23], [-11.447, 3.851, 14.205], [-10.967, -1.374, 12.817], [-3.81, 6.07, 12.803], [-9.998, -4.674, 12.805], [-6.207, 3.602, 12.791], [-2.847, 2.766, 12.766], [-9.038, -7.985, 12.794], [-8.594, 1.114, 12.803], [-5.256, 0.28, 12.765], [-1.898, -0.562, 12.768], [-11.915, 1.926, 12.806], [-7.635, -2.205, 12.804], [-4.299, -3.046, 12.793], [-4.768, 9.352, 12.806], [-6.668, -5.512, 12.82], [-7.159, 6.887, 12.819], [-9.534, 4.418, 12.819], [-2.862, 9.915, 9.856], [-5.247, 7.436, 9.856], [-1.908, 6.61, 9.856], [-7.632, 4.957, 9.856], [-4.293, 4.131, 9.856], [-0.954, 3.305, 9.856], [-10.018, 2.479, 9.856], [-6.678, 1.652, 9.856], [-3.339, 0.826, 9.856], [0.0, 0.0, 9.856], [-9.063, -0.826, 9.856], [-5.724, -1.652, 9.856], [-2.385, -2.479, 9.856], [-8.109, -4.131, 9.856], [-4.77, -4.957, 9.856], [-7.155, -7.436, 9.856], [-3.339, 7.987, 8.463], [-5.724, 5.508, 8.463], [-2.385, 4.682, 8.463], [-8.109, 3.03, 8.463], [-4.77, 2.203, 8.463], [-1.431, 1.377, 8.463], [-10.494, 0.551, 8.463], [-7.155, -0.275, 8.463], [-3.816, -1.102, 8.463], [-4.293, 11.292, 8.463], [-9.54, -2.754, 8.463], [-6.201, -3.58, 8.463], [-6.678, 8.813, 8.463], [-8.586, -6.059, 8.463], [-9.063, 6.334, 8.463], [-11.449, 3.856, 8.463], [-10.972, -1.377, 7.067], [-3.816, 6.059, 7.067], [-10.018, -4.682, 7.067], [-6.201, 3.58, 7.067], [-2.862, 2.754, 7.067], [-9.063, -7.987, 7.067], [-8.586, 1.102, 7.067], [-5.247, 0.275, 7.067], [-1.908, -0.551, 7.067], [-11.926, 1.928, 7.067], [-7.632, -2.203, 7.067], [-4.293, -3.03, 7.067], [-4.77, 9.364, 7.067], [-6.678, -5.508, 7.067], [-7.155, 6.885, 7.067], [-9.54, 4.407, 7.067]]}}], "run_times": ["starting structure from the learned potential PET-MAD, 2 runs (75 to 135 atoms): 28 to 46 s each on 16 vCPUs (AMD EPYC).", "r²SCAN+rVV10 relaxation in our DFT code (75 atoms): 346 s on 16 vCPUs (AMD EPYC).", "r²SCAN+rVV10 single point in our DFT code, 2 runs (75 to 135 atoms): 57 to 237 s each on 60 vCPUs (AMD EPYC).", "r²SCAN+rVV10 single points on the whole and its two parts in our DFT code (75 atoms): 70 s on 16 vCPUs (AMD EPYC).", "r²SCAN+rVV10 relaxation in our DFT code (135 atoms): 451 s on 60 vCPUs (AMD EPYC).", "r²SCAN+rVV10 single points on the whole and its two parts in our DFT code (135 atoms): 129 s on 60 vCPUs (AMD EPYC)."]}